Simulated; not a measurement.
{"film": "amorphous Ga–Zn oxide (Ga:Zn = 1:5)", "defect": "one added H", "series": "Added H atoms in amorphous Ga–Zn oxide (Ga:Zn = 1:5), from site to site", "method": "Plane-wave PAW DFT in our DFT code, at the one k-point (¼, ¼, ¼) and at the film's own fixed lattice. r²SCAN found the structures, with the middle of a smooth cutoff at 330 eV in the searches and then at 540 eV. HSE06, DD-PBE0 and HISS are single points at those structures, at 510 eV. DD-PBE0 has 1/ε∞ = 0.288 of exact exchange, by the film's calculated ε∞, and HISS is a double range-separated hybrid. An even number of electrons was relaxed without spin, and then tested for a lower magnetic state in r²SCAN, but in the hybrids only at saddles with a narrow gap. \"HSE06, relaxed\" is no single point, but has each structure converged again in HSE06. At each charge DFT relaxed starting structures about the site, and for a full shell that stayed there a learned potential proposed more. The lowest form at the site was taken, which needn't be the lowest in the cell. Where hops were searched, it then settled, step by step, into any lower minimum that it reaches with its electrons kept, either over less than 0.2 eV or, if that minimum is no hop away, by a way no higher than its lowest hop. Values are for the settled form unless they say otherwise. H was searched throughout one sphere, of radius 3.5 Å about an O, so its forms lie at different places. At +1 it's a hydroxyl. At −1 it was searched as H⁻ on metal, and separately as a hydroxyl beside two electrons that metals trap within 4.2 Å of the H, and a level takes the lower of those in each method unless it says otherwise. That second search mostly began by drawing two metals together as the O between them made way. It had no learned potential, hops or settling, so how fast its form arises is unknown, and charge 0 wasn't started from it. A formation energy has the Fermi level at the conduction edge, counts O from ½O₂ and H from ½H₂ at rest, and has Kumagai and Oba's correction for a charge's images. A level (q/q′) is the Fermi level at which those charges tie. Levels are counted from the same method's conduction edge in the perfect cell, with its atoms at rest, so a negative one is in the gap and a positive one in the band. That edge is at Γ, from a 2×2×2 mesh. Electrons that spread over more than a quarter of the atoms are the band's, and give no value. Atoms' shares and charges, lengths and harmonic wavenumbers are r²SCAN's. A free energy adds the ideal gas and three modes for each atom that comes or goes, and no other change in the film's vibrations or edges. To see whether the glass itself had relaxed, each full shell's form was undone, with any missing O put back in the best of up to 25 holes. A form one hop away wasn't, and may include such a gain. It's the end of one of the lowest few hops, and others may end lower. In, Ga and Zn count as bonded to O within 2.65, 2.35 and 2.5 Å, and to H within 2.45, 2.2 and 2.25. A bond to O is broken or made if it passes that by 0.15 Å on both sides. Coordinates are in Å from the O, the vacant site, the H or the middle of two H.", "film's_making": "The film is modelled by 7 cubic, periodic and stoichiometric cells of 150 atoms, with no surface and no hydrogen of their own. A learned potential cooled each from a melt, at 30 K/ps from 1,900 to 700 K, at no pressure. Most compositions were cooled more slowly, but those like this one then tend to crystallise. 1 more of this film's cells was dropped for beginning to crystallise. r²SCAN relaxed the cells to zero pressure, though a cube keeps a shear stress of about 1 GPa, and aged them: it put a vacancy (neutral, and +2) or a proton at each O, or a hydride beside each metal atom, relaxed, undid that and relaxed again, and kept any form that was over 0.04 eV lower with no O–O or metal–metal bond. A wider search can still find lower ones. A sputtered or ALD film isn't made so, and its structure may differ.", "known_errors": "At 34 sites r²SCAN's search was repeated with twice the effort and another seed. Of their 60 forms, 49 kept their energy within 0.05 eV. Seven came out lower, by up to 0.4 eV (about 30% of r²SCAN's gap), and four higher, by up to 0.75. Forms in five compositions were relaxed again in cells eight times as large, in r²SCAN at the lower cutoff and with no new search. Some bare vacancies then gave their electrons to the band, and fell by 0.4 to 1.5 eV (30% of r²SCAN's gap or more), so the small cell can hold forms that a film wouldn't. They were all three neutral ones whose filled level lay within 0.3 eV of the conduction edge, three of 13 from there to 0.7, and seven of nine at +1 within 0.6, but none of 13 deeper forms. With electrons kept at the defect, 39 levels moved by 0.05 eV (root mean square; 4% of that gap), and 81 formation energies by 0.06, but 20 others, in which more than five atoms move over 0.5 Å, by 0.18 (15%). At the same structures, 16 r²SCAN levels differed in VASP by 0.04 eV, and 40 formation energies by 0.07 (root mean squares; 3 and 5% of the gap). From each method's conduction edge, 29 levels lay on average 0.57 eV higher in r²SCAN than in the RPA with G₀W₀'s edge, and 0.40 higher in HSE06 (19 and 14% of G₀W₀'s gap). DD-PBE0's and HISS's differed from the RPA's by 2 and 5% of it (root mean squares), though their gaps are 17% wider. Those tests were made before the hydroxyl was searched at −1. With about twice the starts its energy stayed within 0.05 eV at 17 of 24 sites, fell at six, by up to 0.3 eV (about 25% of r²SCAN's gap), and rose at one, by 0.4. A site then also starts from the whole cell's other minima, which lowered about one in eight, by a median of 0.3 eV and up to 1.2. Others may be missed by as much. In cells eight times as large, 20 forms with two electrons trapped beside one H were relaxed again too. Five of the nine whose filled level lay over r²SCAN's conduction edge or within 0.3 eV of it gave them to the band, but none of 11 deeper ones. With their electrons kept, their levels moved by 0.05 eV (root mean square; 3% of r²SCAN's gap). With the hydroxyl, 13 r²SCAN levels differed in VASP by 0.02 eV (2% of the gap), and 11 lay on average 0.57 eV over the RPA's, HSE06's 0.36 over, DD-PBE0's 0.04 under and HISS's 0.06 over (19, 12, 1 and 2% of G₀W₀'s gap). The correction for images puts its whole charge at the H, which by a model of two point charges lowers its level by about 0.02 eV.", "lab_check": "We found no measured thermodynamic level or formation energy of this defect in an amorphous film, so those and their trends with composition are unchecked. r²SCAN and HSE06 make H a shallow donor in crystalline ZnO, In₂O₃ and β-Ga₂O₃, as H or muonium is observed to be, while DD-PBE0 and HISS put its (+1/−1) level 0.3 eV under β-Ga₂O₃'s conduction edge. In dense amorphous InGaZnO₄ each method makes the lowest H⁺ stabler than the lowest H⁻ up to the conduction edge, in all eight cells, and in HSE06 no neutral atom was stable at any of 58 sites, as measured carriers and muons imply. A hydroxyl beside two trapped electrons, which was searched after that check, is stabler than the cell's lowest H⁺ at the edge in one of them in DD-PBE0 and HISS, and in none in r²SCAN or HSE06. With no bar set, H⁻'s filled level there (at the 50 or so sites where it stood out from the valence band) was on average 27% shallower in HSE06 than a measured state that grows with H but may be OH's, and 3 to 6% deeper in HISS and DD-PBE0. Five of hydrogen's harmonic wavenumbers in crystalline ZnO and In₂O₃ were 5.3% from measured ones in r²SCAN (root mean square, with the stretches' anharmonicity taken out), which just misses our bar of 5%. HSE06's gap of amorphous InGaZnO₄ is 21% under measured ones, and DD-PBE0's and HISS's are 8 to 9% over.", "cell": {"atoms": "Ga12 Zn60 O78", "side_Å": 12.34, "film's_density_g/cm³": 5.27}, "site": "cell 5, site 81, an O that was chosen at random, apart from its cell's others", "cell's_gap_eV": {"r²SCAN": 1.3, "HSE06": 2.52, "DD-PBE0": 3.59, "HISS": 3.4, "HSE06, relaxed": 2.54}, "calculated_static_permittivity_in_the_correction": 11.1, "charges": [{"charge": "+1", "starting_structures": "52, of which 12 went to another place or bonding", "hydrogen_is": "a hydroxyl", "hydrogen": [{"nearest_O_Å": 1.008, "next_O_Å": 1.65, "between_those_O_Å": 2.64, "nearest_O's_metals": "Zn at 1.98 Å (4 O), Zn at 2.02 Å (4 O), Zn at 2.03 Å (4 O)", "Bader_charge_e": 0.62}], "from_the_chosen_site_Å": 5.64, "film's_change": {"furthest_move": "Zn by 1.10 Å", "move_over_0.5_Å": "1 Zn and 2 O", "bonds_broken": "2 Zn–O", "bonds_made": "1 Zn–O"}, "atoms_within_3.5_Å_xyz": "H 0.00 0.00 0.00; O 0.34 0.44 -0.84; O -0.35 -1.09 1.20; Zn 2.30 0.24 -0.69; Zn 0.04 -0.94 -2.30; Zn 1.05 -2.26 0.49; Zn -0.37 2.30 -1.19; Zn -1.85 -1.86 0.16; O -1.87 -1.23 -1.75; Zn 0.17 -0.17 2.87; O 0.85 -2.57 -1.49; O 2.50 1.78 0.49; O 2.98 -1.48 0.04; Zn -2.50 0.44 -2.33; O -1.17 1.68 -2.83", "H's_wavenumbers_cm⁻¹": [2863, 1159, 1092], "formation_energy_eV": {"r²SCAN": -1.03, "HSE06": -0.82, "DD-PBE0": -0.38, "HISS": -0.49, "HSE06, relaxed": -0.81}, "of_which_the_images'_correction_in_r²SCAN_eV": 0.13, "to_add_for_a_free_energy_eV": {"for its H, against 0.05 bar of H₂": {"100 °C": 0.44}}}, {"charge": "0", "searched_without": "any start from the hydroxyl beside trapped electrons, which with one electron may be a form too, and the lowest", "starting_structures": "3, of which 2 gave electrons to the conduction band", "hydrogen_is": "H on metal", "hydrogen": [{"nearest_O_Å": 2.274, "its_metals": "Zn at 1.73 Å (4 O), Zn at 1.79 Å (4 O)", "Bader_charge_e": -0.24}], "from_the_chosen_site_Å": 3.14, "film's_change": {"furthest_move": "O by 0.15 Å"}, "formation_energy_eV": {"r²SCAN": 1.75, "HSE06": 2.17, "DD-PBE0": 2.24, "HISS": 2.4}}, {"charge": "−1", "searched_as": "H⁻ on metal", "starting_structures": "45, of which 11 went to another place or bonding and 2 gave electrons to the conduction band", "hydrogen_is": "H on metal", "hydrogen": [{"nearest_O_Å": 2.41, "its_metals": "Zn at 1.67 Å (3 O), Zn at 1.74 Å (4 O), Zn at 2.22 Å (4 O)", "Bader_charge_e": -0.44}], "from_the_chosen_site_Å": 3.24, "film's_change": {"furthest_move": "Zn by 0.48 Å", "bonds_made": "1 Zn–O"}, "atoms_within_3.5_Å_xyz": "H 0.00 0.00 0.00; Zn -0.81 0.82 -1.20; Zn 0.19 -1.73 0.01; Zn 2.00 0.45 -0.86; O 1.19 2.08 -0.19; O -1.79 -1.92 0.32; O 2.24 -1.43 -0.39; O -1.10 -1.00 -2.32; Zn -2.50 -0.32 1.14; O -2.50 1.24 -0.10; O 0.77 -2.24 1.91; O -1.60 0.08 2.80; O 1.83 0.22 -2.85; Zn 1.29 2.77 1.60; Zn -0.50 -1.47 3.13; O -0.75 1.56 -3.04", "H's_wavenumbers_cm⁻¹": [1468, 1044, 670], "highest_filled_Kohn–Sham_level_with_over_8%_on_H,_where_near_or_over_the_valence_edge_eV": {"r²SCAN": -0.65, "HSE06": -1.68, "DD-PBE0": -2.72, "HISS": -2.44, "HSE06, relaxed": -1.73}, "formation_energy_eV": {"r²SCAN": 1.15, "HSE06": 0.98, "DD-PBE0": 0.53, "HISS": 0.68, "HSE06, relaxed": 0.96}, "of_which_the_images'_correction_in_r²SCAN_eV": 0.13, "to_add_for_a_free_energy_eV": {"for its H, against 0.05 bar of H₂": {"100 °C": 0.31, "250 °C": 0.44}}}, {"charge": "−1", "searched_as": "a hydroxyl beside two trapped electrons", "starting_structures": "85, of which 28 gave electrons to the conduction band, 9 went to another place or bonding and 2 trapped their charge elsewhere in the film", "hydrogen_is": "a hydroxyl", "hydrogen": [{"nearest_O_Å": 0.972, "next_O_Å": 2.93, "between_those_O_Å": 2.95, "nearest_O's_metals": "Zn at 1.98 Å (4 O), Zn at 1.98 Å (4 O), Zn at 2.15 Å (5 O)", "Bader_charge_e": 0.55}], "trapped_electrons": {"of_the_highest_filled_level": "Zn with 3 O has 19% (and gains 0.58 e), Zn with 2 O has 17% (and gains 0.49 e)", "closest_of_those_metals": "Zn–Zn at 2.44 Å, against 3.11 in the perfect film"}, "from_the_chosen_site_Å": 3.08, "film's_change": {"furthest_move": "O by 1.64 Å", "move_over_0.5_Å": "5 O and 3 Zn", "bonds_broken": "4 Zn–O", "bonds_made": "3 Zn–O"}, "atoms_within_3.5_Å_xyz": "H 0.00 0.00 0.00; O -0.03 -0.63 -0.74; Zn 1.80 -0.62 -1.52; Zn 1.09 1.91 1.10; Zn -1.49 -0.19 -2.02; Zn -0.01 -2.76 -0.48; O -2.84 0.26 -0.65; O -1.75 -0.86 2.19; Zn -2.74 -1.28 0.59; Zn 1.79 2.21 -1.21; O 0.67 0.93 2.90; Ga -1.17 0.61 3.03; O 2.03 -2.50 -0.91; Zn -2.79 1.89 0.41; O -1.97 -2.85 -0.24", "H's_wavenumbers_cm⁻¹": [3549, 810, 556], "trapped_electrons'_Kohn–Sham_level_eV": {"r²SCAN": -0.04, "HSE06": -0.59, "DD-PBE0": -1.49, "HISS": -0.99, "HSE06, relaxed": -0.66}, "formation_energy_eV": {"r²SCAN": 1.17, "HSE06": 1.03, "DD-PBE0": 0.59, "HISS": 0.75, "HSE06, relaxed": 1.01}, "of_which_the_images'_correction_in_r²SCAN_eV": 0.11, "relaxed_at_+1,_in_r²SCAN_at_the_lower_cutoff": {"over_the_form_given_at_+1_eV": 0.43, "film's_furthest_atom_from_its_first_place_Å": 0.68}}], "level_(+1/−1)_from_the_conduction_edge_eV": {"r²SCAN": 1.09, "HSE06": 0.9, "DD-PBE0": 0.46, "HISS": 0.59, "HSE06, relaxed": 0.88}, "that_level_with_each_form_at_−1_eV": {"searched as H⁻ on metal": {"r²SCAN": 1.09, "HSE06": 0.9, "DD-PBE0": 0.46, "HISS": 0.59, "HSE06, relaxed": 0.88}, "searched as a hydroxyl beside two trapped electrons": {"r²SCAN": 1.1, "HSE06": 0.92, "DD-PBE0": 0.49, "HISS": 0.62, "HSE06, relaxed": 0.91}}, "stable_charge_at_the_conduction_edge,_before_any_hop": {"r²SCAN": "+1", "HSE06": "+1", "DD-PBE0": "+1", "HISS": "+1", "HSE06, relaxed": "+1"}, "those_methods_agree_on_it": true, "notes": ["At charge +1, it settled outside the places or the bonding that were searched, and the values are for where it went.", "At charge 0, in relaxed HSE06, the electrons lie in the conduction band, so there is no value.", "At charge 0, the program warns of gap_may_close in relaxed HSE06.", "At charge 0, relaxing in HSE06 led to another structure, with a move of 1.2 Å, so that has no value.", "In the second form at −1, in r²SCAN, the highest filled level lies over the conduction edge or within 0.3 eV of it, so in a larger cell the band may take its electrons."], "note_on_the_runs": "A run of rough relaxations has up to four, with the time of all and the steps of the longest.", "run_times": ["rough r²SCAN relaxations of a search, in our DFT code, 57 runs (150 to 151 atoms): 62 to 1,861 s each on 4 vCPUs (AMD EPYC, Intel Xeon).", "relaxations with a learned potential, and not DFT, 2 runs (151 atoms): 4 to 8 s each on one shared H100.", "r²SCAN relaxation and single point, in our DFT code, 6 runs (150 to 151 atoms): 203 to 714 s each on 8 vCPUs (Intel Xeon).", "single points in HSE06, DD-PBE0, HISS, with the search for lower states, in our DFT code, 4 runs (151 atoms): 36 to 175 s each on one H100.", "HSE06 relaxation and single point, in our DFT code, 4 runs (151 atoms): 20 to 59 s each on one H100.", "r²SCAN force constants by finite differences, in our DFT code, 3 runs (151 atoms): 209 to 564 s each on 8 vCPUs (Intel Xeon).", "the molecule H₂ in each method, in our DFT code (2 atoms): 46 s on one H200.", "single points in HSE06, DD-PBE0, HISS, with the search for lower states, in our DFT code (150 atoms): 496 s on 16 vCPUs (AMD EPYC).", "HSE06 relaxation and single point, in our DFT code (150 atoms): 290 s on 16 vCPUs (AMD EPYC).", "single points in r²SCAN, HSE06, DD-PBE0, HISS, with the search for lower states, in our DFT code (150 atoms): 4,962 s on 16 vCPUs (Intel Xeon).", "single points in HSE06, with the search for lower states, in our DFT code (150 atoms): 33 s on one H100."]}